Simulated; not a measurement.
{"formula": "La2PtCu3Ga4", "space_group": "P-4m2", "property": "relaxed structure and formation energy", "method": {"name": "r²SCAN", "program": "dft", "known_error": "On alloys and other crystals with few anions or none in our tests, it missed measured formation enthalpies by 0.05 eV per atom and volumes by 1.5% on average. Its competing phases and elements may have used any of our builds. Put on one zero, their energies agreed within 0.13 meV per atom in nine of ten, but about one magnetic run in fifty ended in another state."}, "notes": ["A learned potential took the relaxation's first steps, and DFT finished it. No distortion of lower symmetry was looked for, except any that an order of spins or orbitals brings, so the crystal may be unstable against one.", "The values with spin–orbit coupling rest on a further run, with no atom moved. All the others leave it out.", "The hull is built from a list of measured and predicted phases of these elements, in the same method. Most of those were relaxed by a learned potential and then loosely by DFT, which in a few left the potential's cell as it was.", "In our tests the cohesive energies of 22 transition metals missed by 0.4 eV per atom on average, and a compound carries its elements' errors in proportion.", "The states at the Fermi level are averaged over about 0.1 eV.", "A label such as Cu1 counts that element's sites, in the structure's order.", "The formation energy is relative to double hcp La, fcc Pt, fcc Cu and α-Ga.", "Our list of phases has no other structure of this formula, so none was compared."], "structure": {"cell": {"a": 4.283, "c": 10.14}, "sites": [["La", "2g", 0, 0.5, 0.2517], ["Pt", "1a", 0, 0, 0], ["Cu", "1b", 0.5, 0.5, 0], ["Cu", "2g", 0, 0.5, 0.6268], ["Ga", "1c", 0.5, 0.5, 0.5], ["Ga", "1d", 0, 0, 0.5], ["Ga", "2g", 0, 0.5, 0.8697]], "relaxed_in": "r²SCAN", "before_relaxation": {"source": "a calculated one from the Alexandria database", "space_group": "P-4m2", "cell": {"a": 4.319, "c": 10.197}, "sites": [["La", "2g", 0, 0.5, 0.2493], ["Pt", "1a", 0, 0, 0], ["Cu", "1b", 0.5, 0.5, 0], ["Cu", "2g", 0, 0.5, 0.6283], ["Ga", "1c", 0.5, 0.5, 0.5], ["Ga", "1d", 0, 0, 0.5], ["Ga", "2g", 0, 0.5, 0.8694]]}}, "values": {"formation_energy_eV_per_atom": -0.618, "energy_above_hull_meV_per_atom": 33, "cohesive_energy_eV_per_atom": 4.28, "band_gap_eV": 0.0, "states_at_fermi_level_per_eV_per_atom": 0.6, "unenhanced_sommerfeld_coefficient_mJ_per_K2_per_mol_of_atoms": 1.41, "density_g_per_cm3": 8.41, "volume_Å3_per_atom": 18.6, "magnetic_order": "none", "formation_energy_with_spin_orbit_eV_per_atom": -0.615, "band_gap_with_spin_orbit_eV": 0.0, "states_at_fermi_level_with_spin_orbit_per_eV_per_atom": 0.59, "dimensions_of_bonding": 3, "is_polar": false, "nearest_neighbours_Å": {"Cu–Ga": 2.46, "Pt–Ga": 2.52, "La–Ga": 3.27}, "neighbours": {"La": "8 Ga (4 at 3.27 and 4 at 3.31 Å), 6 Cu (4 at 3.27 and 2 at 3.33 Å) and 2 Pt at 3.33 Å", "Pt": "4 Ga at 2.52 Å, 4 Cu at 3.03 Å and 4 La at 3.33 Å [distorted cuboctahedron]", "Cu1": "4 Ga at 2.52 Å, 4 Pt at 3.03 Å and 4 La at 3.33 Å [distorted cuboctahedron]", "Cu2": "5 Ga (1 at 2.46 and 4 at 2.50 Å) and 4 La at 3.27 Å", "Ga1 and Ga2": "4 Cu at 2.50 Å, 4 Ga at 3.03 Å and 4 La at 3.31 Å", "Ga3": "3 Cu (1 at 2.46 and 2 at 2.52 Å), 2 Pt at 2.52 Å and 4 La at 3.27 Å"}, "shortest_distances_of_other_pairs_Å": {"Cu–Cu": 3.97}, "lowest_mixture_of_other_formulas": [{"formula": "LaPtGa2", "space_group": "Cmcm", "share_of_atoms": 0.4, "formation_energy_eV_per_atom": -1.013, "structure_is_by_analogy": true}, {"formula": "LaGa2", "space_group": "P6/mmm", "share_of_atoms": 0.3, "formation_energy_eV_per_atom": -0.819, "structure_is_from": "the Materials Project"}, {"formula": "Cu", "share_of_atoms": 0.3}], "energy_above_that_mixture_meV_per_atom": 33}, "notes_on_the_results": {"notes": ["No lower state came from starting with parallel or opposed spins."]}, "run_times": {"relaxation_and_ground_state": ["The learned potential PET-MAD, first guess at the structure, which DFT may not use (10 atoms): 14 s on 4 vCPUs (AMD EPYC).", "r²SCAN single point, 8 runs (10 atoms): from 12 s (196 k-points, light settings) to 47 s (192 k-points, spin-polarised, light settings) on 4 vCPUs, summing to 3.3 min.", "r²SCAN single point, 4 runs (20 atoms, spin-polarised, light settings): from 19 s (98 k-points) to 29 s (96 k-points) on 16 vCPUs (AMD EPYC), summing to 93 s.", "r²SCAN relaxation (10 atoms, 196 k-points, 5 steps): 33 s on 4 vCPUs (AMD EPYC).", "r²SCAN relaxation (10 atoms, 486 k-points, 6 steps): 25 s on 16 vCPUs (AMD EPYC).", "r²SCAN single point with band energies (10 atoms, 256 k-points, bands at 126 k-points): 18 s on 16 vCPUs (AMD EPYC).", "r²SCAN single point with density of states (10 atoms, 147 k-points, 1,176-point k-mesh for the density of states): 46 s on 4 vCPUs (Intel Xeon).", "r²SCAN+SOC single point with density of states (10 atoms, 147 k-points, 1,176-point k-mesh for the density of states): 37 s on 16 vCPUs (AMD EPYC).", "Together these used 66 vCPU-minutes."]}}